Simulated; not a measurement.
{"formula": "BaGaAlO4", "space_group": "C2", "property": "piezoelectric response", "method": {"name": "r²SCAN, from the Berry phases and stresses of strained cells, the Born charges and the vibrations at Γ, at 0 K", "program": "dft", "known_error": "In our tests of r²SCAN on three crystals like wurtzite, d₃₃ was 2 to 20% from the measured one, and a soft crystal's coefficients, or those whose electrons' and atoms' parts largely cancel, can be much further off."}, "notes": ["The coefficients are the independent ones of one domain, in Voigt's notation, with x along a and y in the plane of a and b. e is for a held strain, and d for a free crystal. Both change sign in the inverted crystal.", "The remaining notes are on the crystal's structure and ground state.", "The gap in r²SCAN is typically 20 to 30% too narrow, by our tests."], "values": {"largest_longitudinal_e_C_per_m2": 0.94, "largest_longitudinal_d_pC_per_N": 10.1, "largest_shear_d_pC_per_N": 15.3, "size_of_hydrostatic_d_pC_per_N": 6.0, "largest_longitudinal_g_mV_m_per_N": 113, "largest_thickness_coupling_k2_percent": 8.6, "largest_shear_thickness_coupling_k2_percent": 6.6, "largest_clamped_film_e31f_C_per_m2": 0.7, "largest_harvesting_figure_GPa": 4.2, "e_C_per_m2": {"e14": -0.25, "e16": -0.49, "e21": -0.42, "e22": -0.94, "e23": -0.13, "e25": -0.26, "e34": 0.14, "e36": 0.17}, "d_pC_per_N": {"d14": -4.4, "d16": -15.3, "d21": 1.7, "d22": -10.1, "d23": 2.4, "d25": -6.8, "d34": 2.6, "d36": 5.4}, "elastic_constants_GPa": {"C11": 123, "C12": 64.0, "C13": 49.8, "C22": 118, "C23": 50.1, "C33": 138, "C44": 50.5, "C55": 47.9, "C66": 31.6, "C15": 15.5, "C25": -2.8, "C35": 6.3, "C46": 1.5}}, "structure": {"cell": {"a": 9.173, "b": 5.259, "c": 8.917, "beta": 91.87}, "sites": [["Ba", "4c", 0.008, 0, 0.24], ["Ga", "4c", 0.1656, 0.47, 0.5551], ["Al", "4c", 0.1669, 0.522, 0.9451], ["O", "2a", 0, 0.6476, 0], ["O", "2b", 0, 0.2884, 0.5], ["O", "4c", 0.1657, 0.5815, 0.7507], ["O", "4c", 0.1797, 0.7475, 0.435], ["O", "4c", 0.1829, 0.194, 0.9803]], "relaxed_in": "r²SCAN", "starting_structure": "a calculated one from the Alexandria database"}, "ground_state": {"method": "r²SCAN", "program": "dft", "energy_above_hull_meV_per_atom": 14, "magnetic_order": "none"}, "notes_on_the_results": {"notes": ["The longitudinal e is largest in size along (x, y, z) = (0.27, 0.96, 0.05), at −0.94 C/m². Of that, +0.14 comes from the electrons with the atoms held, and −1.08 from the atoms' shifts.", "A plate's most nearly longitudinal thickness vibration has a coupling k² of up to 8.6%, with the plate's normal along b. Along it, the static permittivity with the cell held is 9.0, and the stiffness against stretching is 118 GPa. A shear thickness vibration's k² is up to 6.6%, with the normal along (x, y, z) = (0.99, 0.00, 0.12). Its motion is along (x, y, z) = (0.00, 1.00, 0.00), with an e of 0.49 C/m² in size and a stiffness at zero field of 32.3 GPa. The static permittivity along that normal is 11.8.", "In a film that its substrate holds in the plane, the transverse coefficient e₃₁,f, which is the charge on its faces for a stretch in the plane, is up to 0.70 C/m² in size, with the film's normal along (x, y, z) = (−0.32, 0.50, 0.80). With that normal, e₃₁,f is −0.70 C/m² for a stretch along (x, y, z) = (−0.45, 0.67, −0.59), against +0.03 for one across that. Of the −0.70, +0.20 comes from the electrons with the atoms held, and −0.90 from the atoms' shifts. The harvesting figure e₃₁,f²/ε is up to 4.2 GPa, with the normal along (x, y, z) = (−0.23, 0.55, 0.80), where e₃₁,f is 0.69 C/m² in size and the film's relative permittivity is 12.7.", "In size, the largest longitudinal d is 10.1 pC/N, along b. The largest voltage coefficient g of a plate with electrodes on its faces, which is d over the free crystal's permittivity, both along its normal, is 113 mV m/N, along b. The largest shear coefficient of any cut is 15.3 pC/N in size, with the field along a, and the shear in a plane that contains the field. The hydrostatic coefficient, which is the polarisation that an equal pressure on all sides gives, is 6.0 pC/N in size. For a field along the polar axis, in whichever sense gives the larger result, the least of the three principal strain coefficients is −5.5 pC/N."]}, "run_times": {"this_property": ["r²SCAN DFPT Γ-point phonons, permittivity and Born charges with their ground state (14 atoms, 50 k-points, further k-points of its own for the field's response): 36 s on 16 vCPUs (AMD EPYC).", "r²SCAN single point with Berry-phase polarisation, 9 runs (14 atoms, 75 k-points): 12 to 22 s each on 4 vCPUs (AMD EPYC), summing to 2.7 min.", "Together these used 20 vCPU-minutes."]}}